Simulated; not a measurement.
{"formula": "Ag3Zn2Ga2", "space_group": "C2/m", "property": "Bader charges", "method": {"name": "r²SCAN, with Bader's analysis of the density", "program": "our DFT code", "known_error": "In our tests on over 100 crystals, our DFT code's and VASP's mean charges of an element differed by 0.01 e in the median, and by about 0.3 e at most, in perchlorates, where our DFT code's match a calculation with all the electrons."}, "notes": ["A Bader charge is not an oxidation state: in a salt it's usually smaller, and in an alloy it also counts how the atoms share the space.", "Our own script averages the atoms' charges, and gives any maximum of the density on a bond between two like atoms of a non-metal or metalloid to those atoms.", "Electrons between the atoms, as in an electride, count as an atom's unless the density has a maximum there."], "values": {"mean_charges_e": {"Ag": -0.17, "Zn": 0.18, "Ga": 0.08}, "mean_basin_volumes_Å3": {"Ag": 17.7, "Zn": 14.2, "Ga": 16.1}}, "structure": {"cell": {"a": 11.868, "b": 3.082, "c": 6.722, "beta": 112.17}, "sites": [["Ag", "2a", 0, 0, 0], ["Ag", "4i", 0.2778, 0, 0.847], ["Zn", "4i", 0.4317, 0, 0.2855], ["Ga", "4i", 0.1387, 0, 0.4269]], "relaxed_in": "r²SCAN", "starting_structure": "a calculated one from the Alexandria database"}, "ground_state": {"method": "r²SCAN", "program": "our DFT code", "energy_above_hull_meV_per_atom": 51, "magnetic_order": "none"}, "run_times": {"this_property": ["Our DFT code, r²SCAN single point with Bader charges (7 atoms, 864 k-points): 13 s on 16 vCPUs (AMD EPYC)."]}}